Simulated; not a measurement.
{"formula": "CaCrF6", "space_group": "R-3", "property": "electric field gradients and quadrupole couplings", "method": {"name": "r²SCAN+U (U = 1 eV on Cr)", "program": "dft", "known_error": "In our tests on 74 crystals, none a known magnet or with a U, 83 quadrupole couplings lay typically 10% from the measured ones, but small ones can be far off, and in four salts with nearly degenerate d orbitals Fe's Mössbauer splittings were mostly 1.6 to 3 times too large."}, "notes": ["The gradients are for atoms at rest. Vzz is the tensor's principal value of largest size. A coupling is the size of eQVzz/h, for the isotope's tabulated quadrupole moment Q (Stone, IAEA, INDC(NDS)-0833, 2021).", "The gradients are those of the magnetic state, whose order, uneven filling of the orbitals or slight distortion can give a site a gradient or an asymmetry that the structure's symmetry forbids. Where it makes a site's atoms differ, the largest is given. An NQR line leaves out the hyperfine field of that order, which would split it.", "The remaining notes are on the crystal's structure and ground state.", "In our tests on five chlorides and bromides, the gap in r²SCAN with a U was up to 1.5 eV too narrow. We have tested no fluoride, whose gap may be several eV too narrow.", "r²SCAN+U can choose the wrong magnetic order, or give one to a crystal that really has none."], "caution": "The crystal's structure or ground state is in some doubt; see the notes after the results.", "values": {"sites": {"Ca": {"Vzz_1e21_V_per_m2": -0.39, "asymmetry": 0.0, "Vzz_axis": "along c", "isotope": "43Ca", "quadrupole_coupling_size_MHz": 0.381, "highest_NQR_line_MHz": 0.082}, "Cr": {"Vzz_1e21_V_per_m2": 10.7, "asymmetry": 0.0, "isotope": "53Cr", "quadrupole_coupling_size_MHz": 38.8, "highest_NQR_line_MHz": 19.4}, "F": {"Vzz_1e21_V_per_m2": 10.2, "asymmetry": 0.28}}}, "structure": {"cell": {"a": 5.271, "c": 14.246}, "sites": [["Ca", "3a", 0, 0, 0], ["Cr", "3b", 0, 0, 0.5], ["F", "18f", -0.0187, 0.2721, 0.4255]], "relaxed_in": "r²SCAN+U (U = 1 eV on Cr)", "starting_structure": "a measured one from the Crystallography Open Database"}, "ground_state": {"method": "r²SCAN+U", "program": "dft", "energy_above_hull_meV_per_atom": 0, "magnetic_order": "ferromagnetic", "kind_of_order_is_decided_in_this_method": false}, "notes_on_the_results": {"notes": ["The remaining notes are on the crystal's structure and ground state.", "The magnetic order is undecided, since the lowest states are too close to rank with confidence.", "The gap depends on the order: in r²SCAN+U and on the same k-points, another state, with opposed spins and no net moment, has a gap that is 0.10 eV wider.", "The electrons with a U may settle in several states, and this is the lowest that a search found in this cell."]}, "run_times": {"this_property": ["r²SCAN+U single point with electric field gradients (8 atoms, 8×8×8 k-mesh, spin-polarised): 10 s on 16 vCPUs (Intel Xeon)."]}}